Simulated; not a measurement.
{"formula": "Be2SnGeP4", "space_group": "I-4", "property": "band gap under pressure", "method": {"name": "r²SCAN, from cells of slightly less and more volume with the shape and atoms relaxed, at 0 K", "program": "dft", "known_error": "In our tests of r²SCAN on nine mostly stiff crystals without moments, the gap's dE/d ln V was on average 1.0 eV from the measured one and its dE/dP 7 meV per GPa, though a soft crystal's error per GPa can be many times that."}, "notes": ["The slopes leave out spin–orbit coupling, which can change them.", "The remaining notes are on the crystal's structure and ground state.", "The gap in r²SCAN is typically 20 to 30% too narrow, by our tests."], "values": {"gap_slope_with_pressure_meV_per_GPa": -21.9, "gap_slope_with_log_volume_eV": 1.85, "least_direct_gap_slope_with_log_volume_eV": 2.13, "hydrostatic_bulk_modulus_GPa": 84.3}, "structure": {"cell": {"a": 5.298, "c": 10.646}, "sites": [["Be", "2a", 0, 0, 0], ["Be", "2c", 0, 0.5, 0.25], ["Sn", "2b", 0, 0, 0.5], ["Ge", "2d", 0, 0.5, 0.75], ["P", "8g", 0.2121, 0.235, 0.1302]], "relaxed_in": "r²SCAN", "starting_structure": "a calculated one from the Open Quantum Materials Database"}, "ground_state": {"method": "r²SCAN", "program": "dft", "energy_above_hull_meV_per_atom": 15, "band_gap_eV": 1.17, "band_gap_with_spin_orbit_eV": 1.14, "magnetic_order": "none"}, "notes_on_the_results": {"notes": ["With 2% less and more volume (steps of 0.02 in ln V), and the shape and atoms relaxed, the pressure changes by +1.76 and −1.62 GPa, which is a bulk modulus of 84.3 GPa. Each 1% of volume changes a by 0.34% and c by 0.32%.", "The r²SCAN gap changes by −38 meV when squeezed and by +36 meV when stretched, so dE/d ln V is 1.85 eV and dE/dP is −21.9 meV per GPa.", "The least direct gap changes by −43 meV when squeezed and by +42 meV when stretched, so its dE/d ln V is 2.13 eV and its dE/dP is −25.3 meV per GPa."]}, "run_times": {"this_property": ["r²SCAN relaxation in a fixed cell, 5 runs (8 atoms, 245 k-points): from 6 s (2 steps) to 10 s (3 steps) on 16 vCPUs (AMD EPYC), summing to 35 s.", "r²SCAN single point with band energies, 3 runs (8 atoms, 75 k-points, bands at 26 k-points): 7 to 8 s each on 4 vCPUs (AMD EPYC), summing to 23 s.", "Together these used 11 vCPU-minutes."]}}